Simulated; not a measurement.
{"formula": "C13H9CoNO5", "space_group": "Imma", "property": "band gap and magnetic moments under pressure", "method": {"name": "r²SCAN+rVV10, from cells of slightly less and more volume with the shape and atoms relaxed, at 0 K", "program": "dft", "known_error": "In our tests of r²SCAN on nine mostly stiff crystals without moments, the gap's dE/d ln V was on average 1.0 eV from the measured one and its dE/dP 7 meV per GPa, though a soft crystal's error per GPa can be many times that, and those tests say nothing of a magnet's slopes."}, "notes": ["The remaining notes are on the crystal's structure and ground state.", "Without a U, the gap in r²SCAN+rVV10 of a compound with moments on an open d shell can be several times too narrow.", "r²SCAN+rVV10 can choose the wrong magnetic order, or give one to a crystal that really has none."], "caution": "Some of these results are doubtful; see the notes after them.", "structure": {"cell": {"a": 7.025, "b": 19.338, "c": 9.093}, "sites": [["N", "4e", 0, 0.25, 0.5105], ["H", "4e", 0, 0.25, 0.9305], ["H", "8h", 0, 0.1445, 0.5115], ["H", "8h", 0, 0.1387, 0.7896], ["H", "16j", 0.1967, 0.061, 0.4544], ["Co", "4c", 0.25, 0.25, 0.25], ["C", "4e", 0, 0.25, 0.8116], ["C", "8h", 0, 0.0688, 0.0484], ["C", "8h", 0, 0.143, 0.0976], ["C", "8h", 0, 0.1891, 0.5823], ["C", "8h", 0, 0.1881, 0.7337], ["C", "16j", 0.1713, 0.034, 0.0243], ["O", "4e", 0, 0.25, 0.3639], ["O", "16j", 0.1599, 0.1714, 0.1144]], "relaxed_in": "r²SCAN+rVV10", "starting_structure": "a measured one from the Crystallography Open Database"}, "values": {"gap_slope_with_pressure_meV_per_GPa": 1.9, "gap_slope_with_log_volume_eV": -0.05, "least_direct_gap_slope_with_log_volume_eV": -0.04, "log_moment_slope_with_log_volume": -0.08, "hydrostatic_bulk_modulus_GPa": 25.3}, "ground_state": {"method": "r²SCAN+rVV10", "program": "dft", "energy_above_hull_meV_per_atom": 253, "band_gap_eV": 1.4, "magnetic_order": "antiferromagnetic"}, "notes_on_the_results": {"notes": ["With 2% less and more volume (steps of 0.02 in ln V), and the shape and atoms relaxed, in the same magnetic order, the pressure changes by +0.55 and −0.47 GPa, which is a bulk modulus of 25.3 GPa. Each 1% of volume changes a by 0.53%, b by −0.06% and c by 0.52%.", "The r²SCAN+rVV10 gap changes by +2 meV when squeezed and by 0 meV when stretched, so dE/d ln V is −0.05 eV and dE/dP is 1.9 meV per GPa. The two sides differ, so that slope is rough.", "The gap stays direct, so the least direct gap has nearly the same slope.", "The integral of the spin density's size, which is 0.11 μB per atom, changes by +0.16% when squeezed and by −0.16% when stretched, so d ln m/d ln V is −0.08.", "Its elastic constants didn't settle whether the structure is mechanically stable, and these results are for it with its symmetry kept.", "A slope of under 1 eV in the volume is within the method's error, so even its sign is unsure.", "The remaining notes are on the crystal's structure and ground state.", "Its volume ends 6% smaller than in the measured structure from which it began.", "In its magnetic order, a distortion shifts atoms by up to 0.03 Å, which is averaged out in the structure that is given."]}, "run_times": {"this_property": ["r²SCAN+rVV10 relaxation in a fixed cell, 9 runs (116 atoms, 36 k-points, spin-polarised): from 59 s (3 steps) to 5.5 min (6 steps) on 16 vCPUs, summing to 31 min.", "r²SCAN+rVV10 single point with band energies, 3 runs (116 atoms, 36 k-points, bands at 38 k-points, spin-polarised): 2.6 to 3.5 min each on 16 vCPUs (Intel Xeon), summing to 8.8 min.", "Together these used 11 vCPU-hours."]}}